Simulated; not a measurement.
{"formula": "CuI", "space_group": "F-43m", "property": "the gap in a hybrid that is tuned to an exact condition in this crystal", "method": {"name": "an optimally tuned hybrid, starting from the crystal as relaxed in r²SCAN+rVV10", "program": "Our DFT code; Quantum ESPRESSO 7.5 and the patched development version 8.0dev_s227 for the tuning; Wannier90 4.0.3", "run_in": "an optimally tuned hybrid with spin–orbit coupling", "in_general": "It is a PBE-based variant of Wing et al.'s hybrid (arXiv:2012.03278). Exact exchange has a share 1/ε∞ at long range. At short range it is tuned until removing an electron from a valence Wannier function costs its level's depth. Elements beyond Ni bring spin–orbit coupling. On 16 simple solids' measured cells, ours missed measured gaps by 0.13 eV on average, 0.4 at worst, allowing for omitted zero-point motion. Quantum ESPRESSO gives the energies, Wannier90 the function, pydefect the images' term and our DFT code the bands. Our own scripts find the share and the function's level and spread, and take spin–orbit coupling and off-mesh edges from a simpler hybrid.", "caveats": ["With r²SCAN's permittivity in place of a hybrid's, this version's gaps lay 0.1 eV under the published method's on average in 16 solids, and 0.3 eV under at most."]}, "notes": ["The crystal as relaxed in r²SCAN+rVV10 was calculated, with no atom moved, in a hybrid based on PBE whose share of exact exchange changes smoothly with the distance between electrons, from one value to another, and is half-way at 1.3 Å. That distance, set by a range parameter of 0.2 per bohr, is held fixed. Quantum ESPRESSO and Wannier90 tuned the share, and our DFT code gave the bands.", "The share at short range was tuned on a Wannier function of the topmost isolated valence bands (5 per formula unit), the one whose mean level was highest in a first trial. Its centre is at Cu, and its spread is 2.65 Å²."], "structure": {"cell": {"a": 5.981}, "sites": [["Cu", "4a", 0, 0, 0], ["I", "4c", 0.25, 0.25, 0.25]], "relaxed_in": "r²SCAN+rVV10", "starting_structure": "a measured one from the Crystallography Open Database"}, "values": {"band_gap_by_the_optimally_tuned_hybrid_in_eV": 2.99, "excess_of_the_least_direct_gap_over_the_band_gap_by_the_optimally_tuned_hybrid_in_eV": 0, "tuned_share_of_exact_exchange_at_short_range_in_%": 28.6, "spread_of_the_Wannier_function_that_it's_tuned_on_in_Å²": 2.65}, "notes_on_the_results": {"notes": ["At long range the share is 17.4%, the inverse of the electronic permittivity, which by perturbation theory in r²SCAN is 5.76.", "In exact theory, taking an electron out of the highest filled level costs just that level's depth. A solid's bands are too spread out to show whether a hybrid obeys this, so it is asked of the function. In a cell of 32 atoms, with 0.38 eV added for the hole's periodic images, taking the electron out cost 0.07 eV more than the depth at a share of 27%, and 0.11 eV less than the depth at a share of 31%. A straight line through those gives the tuned share, 28.6%. An error of a tenth in the images' term would move that by 0.8 points.", "Band gap in the tuned hybrid, with spin–orbit coupling: 2.99 eV, direct, at Γ. Without the coupling the band gap is 3.23 eV."]}, "run_times": {"this_calculation": ["Our DFT code, r²SCAN DFPT permittivity and Born charges with their ground state (2 atoms, 7×7×7 k-mesh, 8×8×8 k-mesh for the field's response in a reduced basis): 30 s on 4 vCPUs (Intel Xeon).", "pydefect, image-charge correction: 2 s on 4 vCPUs (AMD EPYC).", "Our DFT code, PBE-based global hybrid single point with band energies (2 atoms, 6×6×6 k-mesh, bands at 1 k-point): 6 s on 16 vCPUs (Intel Xeon).", "Our DFT code, range-separated hybrid single point (2 atoms, 6×6×6 k-mesh): 5 s on 16 vCPUs (Intel Xeon).", "Our DFT code, r²SCAN+SOC single point with band energies (2 atoms, 5×5×5 k-mesh, with a search for the band edges over many further k-points): 8 s on 4 vCPUs (Intel Xeon).", "Our DFT code, PBE-based global hybrid+SOC single point with band energies (2 atoms, 6×6×6 k-mesh, bands at 1 k-point): 25 s on 16 vCPUs (Intel Xeon)."]}}